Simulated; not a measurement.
{"formula": "Y7PdS5", "space_group": "Cmcm", "property": "band gap", "method": {"name": "HSE06, without phonons or spin–orbit coupling", "program": "dft", "known_error": "In our tests HSE06 closed several narrow gaps, of up to 0.3 eV, and an optical one of 0.75 eV. A zero can also be false where the real crystal has a lower symmetry."}, "notes": ["The calculation keeps the crystal's symmetry, so it could miss a gap that needs orbitals or charges to order, or atoms to pair."], "structure": {"cell": {"a": 3.863, "b": 12.893, "c": 23.598}, "sites": [["Y", "4c", 0, 0.465, 0.25], ["Y", "8f", 0, 0.09, 0.6103], ["Y", "8f", 0, 0.1905, 0.1774], ["Y", "8f", 0, 0.3623, 0.5367], ["Pd", "4c", 0, 0.8004, 0.25], ["S", "4a", 0, 0, 0], ["S", "8f", 0, 0.2754, 0.0704], ["S", "8f", 0, 0.4505, 0.6408]], "relaxed_in": "r²SCAN", "starting_structure": "a calculated one from the Alexandria database"}, "values": {"band_gap_eV": 0.0}, "ground_state": {"method": "r²SCAN", "program": "dft", "energy_above_hull_meV_per_atom": 1, "band_gap_eV": 0.0, "magnetic_order": "none"}, "run_times": {"this_property": ["HSE06 single point with band energies (26 atoms, 20 k-points, bands at 12 k-points): 45 s on 32 vCPUs (Intel Xeon).", "HSE06 single point (26 atoms, 20 k-points): 22 s on 32 vCPUs (AMD EPYC).", "Together these used 36 vCPU-minutes."]}}